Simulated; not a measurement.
{"formula": "K2SbB3O8", "space_group": "P2_1/c", "property": "lattice thermal conductivity", "of": {"temperature_K": 600}, "method": {"name": "the phonons' Boltzmann equation with three-phonon, four-phonon and isotope scattering, and wave-like tunnelling between branches, on forces from r²SCAN", "program": "The DFT code, phono3py 4.13 and FourPhonon 1.3, with our own scripts for the force constants", "known_error": "In our test of r²SCAN near 300 K on 7 crystals with such strongly damped phonons, it was typically a factor of 1.4 from the measured value, and mostly too low."}, "notes": ["The conductivity is a mean over directions, for the perfect lattice as it is at 0 K, whether or not that survives to this temperature.", "The force constants were fitted to the forces in 70 randomly displaced supercells, with Born charges found by perturbation theory with r²SCAN.", "The strongest bonds set the cubic forces' share, which says little of a loosely held atom.", "The carriers' medians are weighted by the heat that each mode carries, and that of the free path needn't be the product of the other two. These medians follow whichever modes still carry the heat, so more scattering can raise them.", "Branches are counted from the lowest at each wavevector.", "The phonons' mesh has 63 wavevectors, and a listed mode's share of the heat is that of all its equivalent wavevectors together. The modes nearest Γ also stand for the longer waves that the mesh misses, so their shares, and those of the lowest frequencies, depend on the mesh. The four-phonon rates are sampled at random, so the lifetime and share of a mode that is scattered mostly that way can be far off.", "Tunnelling between branches is in the conductivity, and is left out of the shares of the heat and of the medians.", "Wavevectors q are in the reciprocal axes of the conventional cell.", "The values leave out spin–orbit coupling.", "The remaining notes are on the crystal's structure and ground state.", "The gap in r²SCAN is typically 20 to 30% too narrow, by our tests."], "caution": "Some of these results are doubtful; see the notes after them.", "structure": {"cell": {"a": 5.909, "b": 11.09, "c": 10.973, "beta": 103.23}, "sites": [["K", "4e", 0.2015, 0.1006, 0.4073], ["K", "4e", 0.2512, 0.1039, 0.0165], ["Sb", "4e", 0.3684, 0.6758, 0.7161], ["B", "4e", 0.1005, 0.1585, 0.7068], ["B", "4e", 0.2404, 0.7356, 0.4424], ["B", "4e", 0.3257, 0.5354, 0.1966], ["O", "4e", 0.0114, 0.7418, 0.8948], ["O", "4e", 0.05, 0.6278, 0.7088], ["O", "4e", 0.1571, 0.0466, 0.646], ["O", "4e", 0.2687, 0.6542, 0.1732], ["O", "4e", 0.303, 0.6459, 0.532], ["O", "4e", 0.3111, 0.2157, 0.7818], ["O", "4e", 0.4176, 0.7085, 0.9002], ["O", "4e", 0.4567, 0.5, 0.7394]], "relaxed_in": "r²SCAN", "starting_structure": "a measured one from the Crystallography Open Database"}, "values": {"conductivity_W_per_m_K": 0.95, "conductivity_by_axis_W_per_m_K": {"a": 1.1, "b": 0.86, "c": 0.76}, "principal_conductivities_W_per_m_K": [0.74, 0.86, 1.2], "isotopically_pure_conductivity_W_per_m_K": 0.96, "conductivity_in_100_nm_grains_W_per_m_K": 0.93, "conductivity_by_axis_within_one_100_nm_grain_W_per_m_K": {"a": 1.1, "b": 0.85, "c": 0.75}, "frequency_below_which_heat_is_carried_in_100_nm_grains_cm-1": {"50%": 62, "90%": 429}, "percent_of_heat_by_the_lowest_three_branches_in_100_nm_grains": 40, "lattice_thermal_diffusivity_mm2_per_s": 0.34, "isochoric_heat_capacity_MJ_per_m3_K": 2.8, "heat_carriers": {"median_free_path_nm": 2.4, "median_speed_km_per_s": 2.3, "median_lifetime_ps": 1.1, "percent_of_heat_capacity_that_carries_half_the_heat": 0.78}, "frequency_below_which_heat_is_carried_cm-1": {"50%": 61, "90%": 416}, "percent_of_heat_by_frequency_cm-1": {"0 to 100": 67, "100 to 200": 14, "200 to 300": 5, "300 to 400": 4, "400 to 500": 2, "500 to 600": 2, "600 to 700": 1, "700 to 800": 0, "over 800": 5}, "percent_of_heat_by_branch": {"1": 18, "2": 17, "3": 6, "4": 15, "5": 2, "6": 2, "7 to 168": 40}, "modes_that_carry_the_most_heat": [{"branch": 4, "at": "q = (1/7, 0, 0)", "equivalent_wavevectors": 2, "frequency_cm-1": 61, "speed_km_per_s": 5.7, "lifetime_ps": 3.1, "percent_of_heat": 8.2}, {"branch": 2, "at": "q = (0, 1/3, 0)", "equivalent_wavevectors": 2, "frequency_cm-1": 36, "speed_km_per_s": 3.4, "lifetime_ps": 3.5, "percent_of_heat": 4.5}, {"branch": 1, "at": "q = (1/7, 0, 0)", "equivalent_wavevectors": 2, "frequency_cm-1": 28, "speed_km_per_s": 3.2, "lifetime_ps": 5.5, "percent_of_heat": 4.4}, {"branch": 1, "at": "q = (0, 0, 1/3)", "equivalent_wavevectors": 2, "frequency_cm-1": 28, "speed_km_per_s": 2.8, "lifetime_ps": 3.7, "percent_of_heat": 3.3}, {"branch": 2, "at": "q = (0, 0, 1/3)", "equivalent_wavevectors": 2, "frequency_cm-1": 35, "speed_km_per_s": 2.9, "lifetime_ps": 3.3, "percent_of_heat": 3.1}, {"branch": 2, "at": "q = (0, 1/3, 1/3)", "equivalent_wavevectors": 4, "frequency_cm-1": 46, "speed_km_per_s": 3.0, "lifetime_ps": 1.6, "percent_of_heat": 2.7}, {"branch": 1, "at": "q = (1/7, 1/3, 0)", "equivalent_wavevectors": 4, "frequency_cm-1": 35, "speed_km_per_s": 2.6, "lifetime_ps": 2.2, "percent_of_heat": 2.6}, {"branch": 1, "at": "q = (0, 1/3, 1/3)", "equivalent_wavevectors": 4, "frequency_cm-1": 44, "speed_km_per_s": 3.0, "lifetime_ps": 1.4, "percent_of_heat": 2.4}], "heat_capacity_weighted_anharmonic_linewidth_percent_of_frequency": 6.1, "that_linewidth_without_four_phonon_scattering_percent": 4.0, "cubic_forces_at_classical_thermal_displacements_percent_of_harmonic": 19, "four_phonon_percent_of_heat_carrying_phonons_scattering": 33, "tunnelling_percent_of_conductivity": 63}, "ground_state": {"method": "r²SCAN", "program": "dft", "energy_above_hull_meV_per_atom": 0, "magnetic_order": "none"}, "notes_on_the_results": {"notes": ["The direction of the lowest principal value lies 12° from c.", "The conductivity would be 23% higher without four-phonon scattering, and unchanged in the relaxation-time approximation.", "Our own correction for the longest sound waves, which phono3py's mesh samples poorly, gives 7% of the conductivity.", "The grains' walls are taken to scatter every phonon. The conductivity in grains includes 0.60 W/(m K) of tunnelling, which was calculated again with the walls' scattering added to the modes' widths. The values by axis within one grain include tunnelling.", "Tunnelling isn't calculated again for the mean values without four-phonon scattering and with one isotope of each element, but is held at 0.60 W/(m K).", "By the fitted force constants, the lowest optical mode at Γ is 43 cm⁻¹, moving the atoms mostly along c, with 42% of its kinetic energy on O, 38% on Sb and 12% on K; and the lowest mode of the waves that double the cell, at q = (0, 1/2, 0), is 30 cm⁻¹, moving the atoms mostly along c, with 38% of its kinetic energy on O, 36% on Sb and 18% on K. Under 40 cm⁻¹ the fit can be off by tens of cm⁻¹, and can hide a weak instability. A mode can be low because its atoms are heavy, so these shares needn't show which atom is held most loosely.", "At 600 K its phonons are strongly damped. Heat then also shifts their frequencies, which is left out, and can change the value by a third or more.", "A separate calculation of its harmonic spectrum, by frozen waves, found no imaginary mode at its own wavevectors."]}, "run_times": {"this_property": ["Drawing of randomly displaced supercells: 9 s on 4 vCPUs (AMD EPYC).", "r²SCAN single point, 74 runs: from 6 s (168 atoms, 1 k-point) to 62 s (280 atoms, 4 k-points) on 16 vCPUs, summing to 27 min.", "r²SCAN DFPT permittivity and Born charges with their ground state (56 atoms, 16 k-points, further k-points of its own for the field's response): 27 s on 16 vCPUs (AMD EPYC).", "phono3py and FourPhonon, phonon Boltzmann transport with three-phonon scattering and randomly sampled four-phonon processes, after a fit of force constants to given forces (56 atoms, 63 three-phonon q-points): 25 min on 32 vCPUs (AMD EPYC).", "Together these used 21 vCPU-hours."]}}